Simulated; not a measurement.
{"formula": "Sr2CaSbO6", "space_group": "C2/m", "property": "relaxed structure and formation energy", "method": {"name": "r²SCAN", "program": "dft", "known_error": "On oxides and halides in our tests, it missed measured formation enthalpies by 0.07 eV per atom and volumes by 1% on average. Its competing phases and elements may have used any of our builds. Put on one zero, their energies agreed within 0.13 meV per atom in nine of ten, but about one magnetic run in fifty ended in another state."}, "notes": ["A learned potential took the relaxation's first steps, and DFT finished it. No distortion of lower symmetry was looked for, except any that an order of spins or orbitals brings, so the crystal may be unstable against one.", "The values with spin–orbit coupling rest on a further run, with no atom moved and the spins started along c. All the others leave it out.", "The hull is built from a list of measured and predicted phases of these elements, in the same method. Most of those were relaxed by a learned potential and then loosely by DFT, which in a few left the potential's cell as it was.", "The states at the Fermi level are averaged over about 0.1 eV.", "A label such as O1 counts that element's sites, in the structure's order.", "Through its 9 O, Sr shares faces with 1 Sr, 1 Ca and 2 Sb, edges with 4 Sr, 3 Ca and 1 Sb, and corners with 6 Sr and 1 Sb. Through its 6 O, Ca shares faces with 2 Sr, edges with 6 Sr, and corners with 6 Sb. Through its 6 O, Sb shares faces with 4 Sr, edges with 2 Sr, and corners with 2 Sr and 6 Ca.", "The formation energy is relative to fcc Sr (ferromagnetic in r²SCAN, unlike the real metal; the moments lower that metal by about 8 meV per Sr atom), fcc Ca, rhombohedral Sb and O₂ molecules.", "r²SCAN can give a metal moments that are too large, or that the real one lacks, and can choose the wrong order."], "caution": "Some of these results are doubtful; see the notes after them.", "structure": {"cell": {"a": 10.11, "b": 5.859, "c": 5.907, "beta": 124.85}, "sites": [["Sr", "4i", 0.2464, 0, 0.7328], ["Ca", "2a", 0, 0, 0], ["Sb", "2d", 0, 0.5, 0.5], ["O", "4i", 0.271, 0, 0.1806], ["O", "8j", 0.0508, 0.2639, 0.3218]], "relaxed_in": "r²SCAN", "before_relaxation": {"source": "a calculated one from the Open Quantum Materials Database", "space_group": "C2/m", "cell": {"a": 10.114, "b": 5.859, "c": 5.9, "beta": 124.67}, "sites": [["Sr", "4i", 0.2464, 0, 0.731], ["Ca", "2a", 0, 0, 0], ["Sb", "2d", 0, 0.5, 0.5], ["O", "4i", 0.2703, 0, 0.1761], ["O", "8j", 0.0531, 0.2624, 0.3223]]}}, "values": {"formation_energy_eV_per_atom": -2.518, "energy_above_hull_meV_per_atom": 55, "cohesive_energy_eV_per_atom": 5.04, "band_gap_eV": 0.0, "states_at_fermi_level_per_eV_per_atom": 0.65, "unenhanced_sommerfeld_coefficient_mJ_per_K2_per_mol_of_atoms": 1.54, "density_g_per_cm3": 5.01, "volume_Å3_per_atom": 14.36, "magnetic_order": "ferromagnetic", "kind_of_order_is_decided_in_this_method": true, "net_moment_μB_per_formula_unit": 1.0, "formation_energy_with_spin_orbit_eV_per_atom": -2.514, "band_gap_with_spin_orbit_eV": 0.0, "states_at_fermi_level_with_spin_orbit_per_eV_per_atom": 0.65, "dimensions_of_bonding": 3, "is_polar": false, "nearest_neighbours_Å": {"Sb–O": 1.98, "Ca–O": 2.27, "Sr–O": 2.51}, "neighbours": {"Sr": "9 O (5 at 2.51 to 2.64 and 4 at 3.00 to 3.23 Å) [3 more O at 3.35 to 3.41 Å]", "Ca": "6 O (4 at 2.27 and 2 at 2.30 Å) [CaO₆ octahedron, angles 86 to 94°]", "Sb": "6 O at 1.98 Å [SbO₆ octahedron]", "O1": "1 Sb at 1.98 Å, 1 Ca at 2.30 Å and 3 Sr (1 at 2.51 and 2 at 3.00 Å)", "O2": "1 Sb at 1.98 Å, 1 Ca at 2.27 Å and 3 Sr (1 at 2.59, 1 at 2.64 and 1 at 3.23 Å)"}, "shortest_distances_of_other_pairs_Å": {"Sr–Sb": 3.53, "Sr–Ca": 3.55}, "lowest_mixture_of_other_formulas": [{"formula": "Sr3CaSb2O9", "space_group": "P2_1/c", "share_of_atoms": 0.75, "formation_energy_eV_per_atom": -2.582, "structure_is_by_analogy": true}, {"formula": "SrO2", "space_group": "C2/c", "share_of_atoms": 0.15, "formation_energy_eV_per_atom": -2.097, "structure_is_from": "OQMD"}, {"formula": "CaO", "space_group": "Fm-3m", "share_of_atoms": 0.1, "formation_energy_eV_per_atom": -3.219, "structure_is_from": "the Materials Project"}], "energy_above_that_mixture_meV_per_atom": 55}, "notes_on_the_results": {"notes": ["Another structure of this formula, one from the Materials Project in space group P2_1/c, lies 10 meV per atom below the crystal. That structure has a formation energy of −2.528 eV per atom and 14.3 Å³ per atom, and is listed with 20 atoms in its primitive cell. On its own mesh of k-points, that structure's gap is zero in r²SCAN (a full calculation may find another magnetic order, and a gap that differs by about 1 eV).", "The SrO₂ in the mixture lies 9 meV per atom below a measured form, which is in space group I4/mmm (COD 1010114).", "The crystal's carriers and moments are those of holes in its anions' p bands. A functional without exact exchange spreads such holes too far, and so can a hybrid on the same symmetric structure. A real crystal would probably trap them, on single anions or in bonds between two, and not be a magnetic metal."]}, "run_times": {"relaxation_and_ground_state": ["The learned potential PET-MAD, first guess at the structure, which DFT may not use (10 atoms): 16 s on 4 vCPUs (AMD EPYC).", "r²SCAN single point, 5 runs (10 atoms): from 10 s (4×4×4 k-mesh, spin-polarised) to 28 s (192 k-points, spin-polarised, light settings) on 4 vCPUs (AMD EPYC), summing to 79 s.", "r²SCAN single point, 13 runs (spin-polarised): from 9 s (10 atoms, 6×6×6 k-mesh, light settings) to 28 s (20 atoms, 288 k-points) on 16 vCPUs (AMD EPYC), summing to 2.7 min.", "r²SCAN relaxation, 2 runs (spin-polarised, 5 steps): 22 s (10 atoms, 300 k-points) and 45 s (20 atoms, 288 k-points) on 16 vCPUs (AMD EPYC).", "r²SCAN single point with band energies, 2 runs (10 atoms, 576 k-points, spin-polarised): 16 s (bands at 21 k-points) and 24 s (bands at 400 k-points) on 16 vCPUs (AMD EPYC).", "r²SCAN single point with density of states (10 atoms, 5×5×5 k-mesh, 10×10×10 k-mesh for the density of states, spin-polarised): 15 s on 16 vCPUs (AMD EPYC).", "r²SCAN+SOC single point with density of states (10 atoms, 5×5×5 k-mesh, 10×10×10 k-mesh for the density of states): 45 s on 16 vCPUs (AMD EPYC).", "Together these used 94 vCPU-minutes."]}}